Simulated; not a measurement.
{"formula": "MgICl", "space_group": "P2_1/m", "property": "relaxed structure and formation energy", "method": {"name": "r²SCAN+rVV10", "program": "dft", "known_error": "On layered crystals in our tests, it missed measured formation enthalpies by 0.08 eV per atom and volumes by 1.9% on average. Its competing phases and elements may have used any of our builds. Put on one zero, their energies agreed within 0.13 meV per atom in nine of ten, but about one magnetic run in fifty ended in another state."}, "notes": ["The values with spin–orbit coupling rest on a further run, with no atom moved. All the others leave it out.", "The hull is built from a list of measured and predicted phases of these elements, in the same method. Most of those were relaxed by a learned potential and then loosely by DFT, which in a few left the potential's cell as it was.", "The formation energy is relative to hcp Mg, solid I₂ and Cl₂ molecules.", "Our list of phases has no other structure of this formula, so none was compared.", "The gap of a halide in r²SCAN+rVV10 is typically 25 to 35% too narrow, by our tests.", "With spin–orbit coupling a gap in r²SCAN+rVV10 is usually too narrow, so it needn't be nearer the real one than the gap without."], "structure": {"cell": {"a": 6.672, "b": 3.932, "c": 6.775, "beta": 96.4}, "sites": [["Mg", "2e", 0.2359, 0.25, 0.0033], ["I", "2e", 0.6116, 0.25, 0.2583], ["Cl", "2e", 0.8949, 0.25, 0.8086]], "relaxed_in": "r²SCAN+rVV10", "before_relaxation": {"source": "a calculated one from the Alexandria database", "space_group": "P2_1/m", "cell": {"a": 6.75, "b": 3.986, "c": 7.58, "beta": 100.12}, "sites": [["Mg", "2e", 0.236, 0.25, 0.0011], ["I", "2e", 0.6267, 0.25, 0.2351], ["Cl", "2e", 0.8813, 0.25, 0.828]]}}, "values": {"formation_energy_eV_per_atom": -1.696, "energy_above_hull_meV_per_atom": 30, "cohesive_energy_eV_per_atom": 3.22, "band_gap_eV": 4.28, "gap_is_direct": true, "least_direct_gap_eV": 4.28, "density_g_per_cm3": 3.51, "volume_Å3_per_atom": 29.44, "magnetic_order": "none", "formation_energy_with_spin_orbit_eV_per_atom": -1.686, "band_gap_with_spin_orbit_eV": 4.13, "least_direct_gap_with_spin_orbit_eV": 4.13, "dimensions_of_bonding": 2, "is_polar": false, "nearest_neighbours_Å": {"Mg–Cl": 2.5, "Mg–I": 2.88}, "neighbours": {"Mg": "3 Cl (1 at 2.50 and 2 at 2.55 Å) and 3 I (1 at 2.88 and 2 at 2.91 Å) [MgCl₃I₃ octahedron, angles 85 to 101°]", "I": "3 Mg (1 at 2.88 and 2 at 2.91 Å)", "Cl": "3 Mg (1 at 2.50 and 2 at 2.55 Å)"}, "shortest_distances_of_other_pairs_Å": {"Mg–Mg": 3.71}, "lowest_mixture_of_other_formulas": [{"formula": "MgCl2", "space_group": "R-3m", "share_of_atoms": 0.5, "formation_energy_eV_per_atom": -2.229, "structure_is_from": "the Materials Project"}, {"formula": "MgI2", "space_group": "P-3m1", "share_of_atoms": 0.5, "formation_energy_eV_per_atom": -1.223, "structure_is_from": "the Materials Project"}], "energy_above_that_mixture_meV_per_atom": 30}, "notes_on_the_results": {"notes": ["DFT reaches this structure both by itself and after a learned potential has taken the relaxation's first steps. No distortion of lower symmetry was looked for, except any that an order of spins or orbitals brings, so the crystal may be unstable against one.", "Through its 3 I and 3 Cl, Mg shares edges with 6 Mg.", "The strongest bonds, judged by their lengths, form layers, and the shortest contact between those is I–Cl at 3.99 Å.", "No moments survive from a start with parallel spins.", "The band gap is direct, at Γ."]}, "run_times": {"relaxation_and_ground_state": ["The learned potential PET-MAD, first guess at the structure, which DFT may not use (6 atoms): 13 s on 4 vCPUs (Intel Xeon).", "r²SCAN+rVV10 single point, 3 runs (6 atoms): from 11 s (36 k-points) to 16 s (48 k-points, spin-polarised) on 4 vCPUs (Intel Xeon), summing to 39 s.", "r²SCAN+rVV10 relaxation, 3 runs (6 atoms): from 7 s (36 k-points, 2 steps) to 16 s (54 k-points, 7 steps) on 4 vCPUs (Intel Xeon), summing to 34 s.", "r²SCAN+rVV10 relaxation (6 atoms, 240 k-points, 3 steps): 8 s on 16 vCPUs (Intel Xeon).", "r²SCAN+rVV10 single point with band energies, 2 runs (6 atoms, 54 k-points): 12 s (bands at 124 k-points) and 14 s (bands at 30 k-points) on 4 vCPUs (Intel Xeon).", "r²SCAN+rVV10+SOC single point with band energies, 2 runs (6 atoms, 36 k-points): 5 s (bands at 12 k-points) and 9 s (with a search for the band edges over many further k-points) on 16 vCPUs (Intel Xeon).", "Together these used 13 vCPU-minutes."]}}